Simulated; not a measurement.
{"formula": "Gd2GeO5", "space_group": "Pnma", "property": "electric field gradients and quadrupole couplings", "method": {"name": "r²SCAN", "program": "dft", "known_error": "In our tests on 74 crystals, none a known magnet or with a U, 83 quadrupole couplings lay typically 10% from the measured ones, but small ones can be far off, and in four salts with nearly degenerate d orbitals Fe's Mössbauer splittings were mostly 1.6 to 3 times too large."}, "notes": ["The gradients are for atoms at rest. Vzz is the tensor's principal value of largest size. A coupling is the size of eQVzz/h, for the isotope's tabulated quadrupole moment Q (Stone, IAEA, INDC(NDS)-0833, 2021). A site's number counts its element's sites in the structure's order.", "Spin–orbit coupling is left out, which can move the gradients at and beside Gd. In our tests it moved some heavy elements' by next to nothing, and Bi's in Bi₂Se₃ by over half.", "The gradient at Gd1 and Gd2 is less sure than the known error says: in our tests on three metals, Gd's was 0.4 to 1.6 times the measured one.", "The gradients are those of the magnetic state, whose order, uneven filling of the orbitals or slight distortion can give a site a gradient or an asymmetry that the structure's symmetry forbids. Where it makes a site's atoms differ, the largest is given. An NQR line leaves out the hyperfine field of that order, which would split it.", "The remaining notes are on the crystal's structure and ground state.", "The gap in r²SCAN is typically 20 to 30% too narrow, by our tests.", "r²SCAN can choose the wrong magnetic order, or give one to a crystal that really has none."], "caution": "The crystal's structure or ground state is in some doubt; see the notes after the results.", "values": {"sites": {"Gd1": {"Vzz_1e21_V_per_m2": 10.9, "asymmetry": 0.61, "isotope": "155Gd", "quadrupole_coupling_size_MHz": 334, "highest_NQR_line_MHz": 177}, "Gd2": {"Vzz_1e21_V_per_m2": 11.7, "asymmetry": 0.16, "isotope": "155Gd", "quadrupole_coupling_size_MHz": 360, "highest_NQR_line_MHz": 181}, "Ge": {"Vzz_1e21_V_per_m2": 8.95, "asymmetry": 0.56, "isotope": "73Ge", "quadrupole_coupling_size_MHz": 42.4, "highest_NQR_line_MHz": 6.88}, "O1": {"Vzz_1e21_V_per_m2": 8.36, "asymmetry": 0.05, "Vzz_axis": "towards a neighbouring Ge", "isotope": "17O", "quadrupole_coupling_size_MHz": 5.18, "highest_NQR_line_MHz": 1.55}, "O2": {"Vzz_1e21_V_per_m2": 8.25, "asymmetry": 0.55, "Vzz_axis": "towards a neighbouring Ge", "isotope": "17O", "quadrupole_coupling_size_MHz": 5.11, "highest_NQR_line_MHz": 1.46}, "O3": {"Vzz_1e21_V_per_m2": 7.07, "asymmetry": 0.6, "Vzz_axis": "towards a neighbouring Ge", "isotope": "17O", "quadrupole_coupling_size_MHz": 4.38, "highest_NQR_line_MHz": 1.24}, "O4": {"Vzz_1e21_V_per_m2": 8.52, "asymmetry": 0.79, "Vzz_axis": "along b", "isotope": "17O", "quadrupole_coupling_size_MHz": 5.28, "highest_NQR_line_MHz": 1.45}, "O5": {"Vzz_1e21_V_per_m2": 1.09, "asymmetry": 0.29, "Vzz_axis": "along b", "isotope": "17O", "quadrupole_coupling_size_MHz": 0.676, "highest_NQR_line_MHz": 0.199}}}, "structure": {"cell": {"a": 10.435, "b": 3.758, "c": 11.086}, "sites": [["Gd", "4c", 0.1028, 0.25, 0.2181], ["Gd", "4c", 0.1368, 0.25, 0.5555], ["Ge", "4c", 0.1816, 0.25, 0.8754], ["O", "4c", 0.0186, 0.25, 0.841], ["O", "4c", 0.2232, 0.25, 0.033], ["O", "4c", 0.2652, 0.25, 0.7313], ["O", "4c", 0.268, 0.25, 0.3779], ["O", "4c", 0.4905, 0.25, 0.104]], "relaxed_in": "r²SCAN", "starting_structure": "a guess, made by putting other elements into another crystal's structure, and relaxing or resizing it with learned potentials"}, "ground_state": {"method": "r²SCAN", "program": "dft", "energy_above_hull_meV_per_atom": 7, "magnetic_order": "ferrimagnetic", "kind_of_order_is_decided_in_this_method": false}, "notes_on_the_results": {"notes": ["By Löwdin's projections, O1's p orbital along the axis of Vzz holds 1.54 electrons, and the two across it 1.76 each on average; O2's p orbital along the axis of Vzz holds 1.54 electrons, and the two across it 1.74 each on average; O4's p orbital along the axis of Vzz holds 1.54 electrons, and the two across it 1.75 each on average. These counts move charge from anions to cations, so they compare only between sites with like neighbours, and to about 0.03 electron. In our tests such counts followed large changes of a gradient, but not always those of about 10%.", "The remaining notes are on the crystal's structure and ground state.", "The crystal lies 7 meV per atom above another structure of this formula, one from the Materials Project in space group P2_1/c.", "The magnetic order is undecided, since the lowest states are too close to rank with confidence.", "The gap depends on the order: in r²SCAN and on the same k-points, another state, with opposed spins and no net moment, has a gap that is 0.06 eV wider."]}, "run_times": {"this_property": ["r²SCAN single point with electric field gradients (32 atoms, 96 k-points, spin-polarised): 2.5 min on 16 vCPUs (AMD EPYC).", "r²SCAN single point (32 atoms, 96 k-points, spin-polarised): 4.6 min on 16 vCPUs (AMD EPYC).", "Together these used 1.9 vCPU-hours."]}}